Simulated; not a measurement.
{"formula": "LiSrFeF6", "space_group": "P2_1/c", "property": "altermagnetism and spin splitting", "method": {"name": "r²SCAN+U (U = 2.5 eV on Fe)", "program": "dft", "known_error": "Its classing of a given order agreed with a second analysis for all 137 antiferromagnets in our tests, so it is as sure as the calculated order and structure."}, "notes": ["These values belong to the calculated collinear order, which may well not be the real one, and another order would have others.", "The remaining notes are on the crystal's structure and ground state.", "In our tests on five chlorides and bromides, the gap in r²SCAN with a U was up to 1.5 eV too narrow. We have tested no fluoride, whose gap may be several eV too narrow.", "r²SCAN+U can choose the wrong magnetic order, or give one to a crystal that really has none."], "caution": "Some of these results are doubtful; see the notes after them.", "values": {"is_altermagnet": false, "largest_spin_moment_within_a_sphere_μB": 4.06, "best_other_order_less_best_altermagnet_meV_per_magnetic_atom": -0.3}, "structure": {"cell": {"a": 5.306, "b": 8.696, "c": 10.228, "beta": 92.68}, "sites": [["Li", "4e", 0.2039, 0.0814, 0.2598], ["Sr", "4e", 0.2504, 0.7005, 0.5029], ["Fe", "4e", 0.2932, 0.0828, 0.7399], ["F", "4e", 0.0247, 0.0406, 0.8632], ["F", "4e", 0.11, 0.2331, 0.6393], ["F", "4e", 0.1293, 0.5861, 0.148], ["F", "4e", 0.3834, 0.2421, 0.3519], ["F", "4e", 0.4053, 0.5939, 0.8566], ["F", "4e", 0.5125, 0.5371, 0.363]], "relaxed_in": "r²SCAN+U (U = 2.5 eV on Fe)", "starting_structure": "a calculated one from the Materials Project"}, "ground_state": {"method": "r²SCAN+U", "program": "dft", "energy_above_hull_meV_per_atom": 0, "magnetic_order": "antiferromagnetic", "kind_of_order_is_decided_in_this_method": false}, "notes_on_the_results": {"notes": ["In the calculated order, spins are parallel out to 5.36 Å, and opposed in all of the Fe–Fe pairs at 5.66 Å and in all at 5.84 Å. The real crystal's pattern can be another.", "It isn't an altermagnet, since an inversion takes one spin's atoms to the other's, which makes the two spins' bands the same at every k-point. Of the orders that were searched, the best altermagnet lies within 0.5 meV per Fe of it, which is too close to rank. That compares the best order of each sort on the structure and k-points of the search's rougher runs, and so leaves out what each gains by relaxing.", "The remaining notes are on the crystal's structure and ground state.", "The magnetic order is undecided, since the lowest states are too close to rank with confidence."]}}